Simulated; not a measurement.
{"formula": "MgMnCrS4", "space_group": "C2/c", "property": "dielectric response", "method": {"name": "PBEsol+U (U = 2.8 eV on Cr and 3.9 eV on Mn) perturbation theory, at 0 K", "program": "dft", "known_error": "In our tests of PBEsol on magnetic insulators, nearly all with a U, the electronic permittivity was typically 17% above the measured one (17 crystals, whose mean errors ran from 5 to 40%), and the static one typically 15% off, mostly too high, and at worst by about 43% (19, many measured at room temperature)."}, "notes": ["The remaining notes are on the crystal's structure and ground state.", "r²SCAN can choose the wrong magnetic order, or give one to a crystal that really has none."], "caution": "The crystal's structure or ground state is in some doubt; see the notes after the results.", "values": {"static_permittivity": null, "electronic_permittivity": null, "ionic_permittivity": null, "refractive_index": null, "principal_refractive_indices": null, "birefringence": null, "reflectance_below_the_gap": null, "electronic_polarisability_Å3_per_formula_unit": null, "static_permittivity_tensor": null, "electronic_permittivity_tensor": null, "born_charges_e": null, "infrared_active_frequencies_cm-1": null, "permittivity_that_each_adds": null, "other_optical_frequencies_cm-1": null, "highest_polar_longitudinal_frequency_cm-1": null}, "structure": {"cell": {"a": 9.916, "b": 10.181, "c": 7.207, "beta": 132.79}, "sites": [["Mg", "4e", 0, 0.378, 0.25], ["Mn", "4c", 0.25, 0.25, 0], ["Cr", "4a", 0, 0, 0], ["S", "8f", 0.0087, 0.2366, 0.99], ["S", "8f", 0.224, 0.0123, 0.9604]], "relaxed_in": "r²SCAN", "starting_structure": "a calculated one from the Materials Project"}, "ground_state": {"method": "r²SCAN", "program": "dft", "energy_above_hull_meV_per_atom": 46, "magnetic_order": "antiferromagnetic"}, "notes_on_the_results": {"notes": ["No permittivity is given. In r²SCAN the gap is under 0.3 eV, so the crystal was relaxed again in PBEsol+U, with a U of 2.8 eV on Cr and 3.9 eV on Mn. These results are for that crystal, and the structure that is given is the one from which it began. The new cell is 0.1% larger. In PBEsol+U the crystal has no gap, so it screens a steady field completely.", "The remaining notes are on the crystal's structure and ground state.", "The crystal's relaxation began in space group Imma with 14 atoms in the primitive cell, and didn't keep that symmetry.", "Against the structure on which the magnetic orders were first compared, the lowest one's relaxation strains the crystal by up to 4.0% and shifts atoms by up to 0.11 Å.", "Calculated moments can open a gap as narrow as this crystal's in one that is really a metal, as r²SCAN's do in TaSe₂, though a real gap may also be wider."]}, "run_times": {"this_property": ["r²SCAN+U single point, 12 runs (14 atoms, spin-polarised): from 14 s to 55 s (both of those: 36 k-points) on 4 vCPUs, summing to 5.7 min.", "r²SCAN+U single point, 2 runs (14 atoms, spin-polarised): 19 s (144 k-points) and 20 s (192 k-points) on 16 vCPUs (AMD EPYC).", "r²SCAN+U search for the lowest filling of the orbitals, 2 runs (14 atoms, 2×2×2 k-mesh, spin-polarised, light settings): 12 to 22 s each on 4 vCPUs.", "r²SCAN+U relaxation (14 atoms, 4×4×4 k-mesh, spin-polarised, 7 steps): 22 s on 16 vCPUs (AMD EPYC).", "PBEsol+U single point, 12 runs (14 atoms, spin-polarised): from 10 s (3×3×3 k-mesh, light settings) to 34 s (36 k-points) on 4 vCPUs, summing to 4.4 min.", "PBEsol+U single point (14 atoms, 7×7×7 k-mesh, spin-polarised): 27 s on 16 vCPUs (AMD EPYC).", "PBEsol+U search for the lowest filling of the orbitals, 2 runs (14 atoms, 2×2×2 k-mesh, spin-polarised, light settings): 15 to 60 s each on 4 vCPUs (Intel Xeon).", "PBEsol+U relaxation, 2 runs (14 atoms, spin-polarised): 26 s (144 k-points, 4 steps) and 28 s (4×4×4 k-mesh, 9 steps) on 16 vCPUs (AMD EPYC).", "PBEsol+U single point with band energies, 3 runs (14 atoms, 7×7×7 k-mesh, spin-polarised): from 19 s (bands at 45 k-points) to 41 s (bands at 421 k-points) on 16 vCPUs (AMD EPYC), summing to 86 s.", "Together these used 1.8 vCPU-hours."]}}